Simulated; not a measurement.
{"formula": "Ag5BiSe4", "space_group": "Immm", "property": "band gap under pressure", "method": {"name": "r²SCAN, from cells of slightly less and more volume with the shape and atoms relaxed, at 0 K", "program": "dft", "known_error": "In our tests of r²SCAN on nine mostly stiff crystals without moments, the gap's dE/d ln V was on average 1.0 eV from the measured one and its dE/dP 7 meV per GPa, though a soft crystal's error per GPa can be many times that."}, "notes": ["The remaining notes are on the crystal's structure and ground state.", "The ground state's two gaps alone don't show whether spin–orbit coupling has inverted the bands.", "r²SCAN puts Cu's and Ag's filled d levels too high, so such a compound's gap is typically 0.6 to 1.1 eV too narrow, and can close.", "With spin–orbit coupling a gap in r²SCAN is usually too narrow, unless the bands are inverted, so it needn't be nearer the real one than the gap without."], "caution": "Some of these results are doubtful; see the notes after them.", "values": {"gap_slope_with_pressure_meV_per_GPa": 12.5, "gap_slope_with_log_volume_eV": -0.73, "least_direct_gap_slope_with_log_volume_eV": -0.37, "hydrostatic_bulk_modulus_GPa": 58.1}, "structure": {"cell": {"a": 4.201, "b": 7.877, "c": 14.607}, "sites": [["Ag", "2a", 0, 0, 0], ["Ag", "8l", 0, 0.2334, 0.3161], ["Bi", "2d", 0.5, 0, 0.5], ["Se", "4h", 0, 0.2701, 0.5], ["Se", "4j", 0.5, 0, 0.2974]], "relaxed_in": "r²SCAN", "starting_structure": "a calculated one from the Alexandria database"}, "ground_state": {"method": "r²SCAN", "program": "dft", "energy_above_hull_meV_per_atom": 65, "band_gap_eV": 0.23, "band_gap_with_spin_orbit_eV": 0.09, "magnetic_order": "none"}, "notes_on_the_results": {"notes": ["With 1% less and more volume (steps of 0.01 in ln V), and the shape and atoms relaxed, the pressure changes by +0.60 and −0.57 GPa, which is a bulk modulus of 58.1 GPa. Each 1% of volume changes a by 0.42%, b by 0.26% and c by 0.31%.", "The r²SCAN gap changes by +8 meV when squeezed and by −7 meV when stretched, so dE/d ln V is −0.73 eV and dE/dP is 12.5 meV per GPa.", "The least direct gap changes by +4 meV when squeezed and by −4 meV when stretched, so its dE/d ln V is −0.37 eV and its dE/dP is 6.3 meV per GPa.", "A slope of under 1 eV in the volume is within the method's error, so even its sign is unsure.", "Spin–orbit coupling more than halves the gap in r²SCAN, so these values, which leave it out, may be far off."]}, "run_times": {"this_property": ["r²SCAN relaxation in a fixed cell, 6 runs (10 atoms, 192 k-points): from 6 s (1 step) to 27 s (3 steps) on 16 vCPUs, summing to 1.7 min.", "r²SCAN single point with band energies, 3 runs (10 atoms, 120 k-points, bands at 118 k-points): 12 to 17 s each on 16 vCPUs (Intel Xeon), summing to 43 s.", "Together these used 38 vCPU-minutes."]}}